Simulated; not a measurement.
{"formula": "Sr5In2", "space_group": "Ibam", "property": "optical response and colour of a metal", "method": {"name": "r²SCAN", "program": "dft", "known_error": "In our tests on 21 metals, its reflectance near 633 nm missed the measured one by 4 percentage points in the median, but by 19 to 28 in copper, TiN and AuAl₂, and in an earlier test by 38 in VN."}, "notes": ["The spectrum is that of independent particles, without local fields or spin–orbit coupling. The free electrons' damping isn't calculated, but taken as 0.1 eV. The transitions between bands are smeared by 0.1 eV, and their lifetimes, which would smooth peaks and dips, are left out.", "A reflectance is a flat surface's at normal incidence, and the colour is that of its mirror reflection in daylight. They and ε are means over polarisations. The film is free-standing and has that mean ε, and the sunlight is AM1.5G. The sphere is far smaller than the wavelength, and a value for a range is a mean over photon energy."], "caution": "Some of these results are doubtful; see the notes after them.", "structure": {"cell": {"a": 8.429, "b": 17.227, "c": 7.789}, "sites": [["Sr", "4a", 0, 0, 0.25], ["Sr", "8g", 0, 0.2323, 0.25], ["Sr", "8j", 0.1463, 0.4178, 0], ["In", "8j", 0.2481, 0.6224, 0]], "relaxed_in": "r²SCAN", "starting_structure": "a calculated one from the Alexandria database"}, "values": {"unscreened_plasma_energy_of_free_electrons_eV": null, "polarisation_of_plasmon_and_onset": "none, as they are those of the mean ε", "lowest_plasmon_eV": null, "interband_onset_eV": null, "reflectance_percent": {"450 nm": 54, "550 nm": 57, "633 nm": 58, "650 nm": 58}, "permittivity_at_633_nm": {"ε1": -5.2, "ε2": 14}, "interband_ε2": {"0.5 eV": 30, "0.75 eV": 31, "1 eV": 28, "1.25 eV": 24, "1.5 eV": 28, "2 eV": 14, "3 eV": 6.2, "5 eV": 2.6}, "plasmonic_quality_−ε1/ε2_at_633_nm": 0.36, "colour_CIELAB": {"L*": 80, "a*": -1, "b*": 2, "C*": 2}, "sunlight_absorbed_by_an_opaque_piece_percent": 44, "daylight_through_a_10_nm_film_percent": 33, "width_of_hyperbolic_range_eV": 0.0, "absorption_of_a_small_sphere_in_water_um2_per_um3": {"400 to 700 nm": 29, "700 to 1350 nm": 5.4}, "mean_interband_ε2_from_800_to_2500_nm": 28}, "ground_state": {"method": "r²SCAN", "program": "dft", "energy_above_hull_meV_per_atom": 15, "magnetic_order": "none"}, "notes_on_the_results": {"notes": ["In this method it is a semimetal, whose few free carriers depend on how the Fermi level is smeared. Their plasma energy comes out about 0.8 eV (0.8 along a, 0.5 along b and 1.0 along c), which is too rough to count as a value, and the plasmon gets none either.", "The mean ε₂ of the transitions between bands is already over 1 at 0.3 eV, the lowest energy that is looked at, so no onset is given.", "At 633 nm, by axis, ε is −9.8 + 16i along a, −8.2 + 12i along b and 2.4 + 15i along c. Depending on the polarisation, it reflects 65% along a, 63% along b and 46% along c, a contrast of 19 points.", "Between 0.5 and 5 eV, a small sphere of it in water absorbs with its most prominent peak at 4.16 eV, where its cross-section for each volume is 109 μm² per μm³ and ε is −1.7 + 2.5i. The sphere's plasmon needs ε₁ near −3.5 and a small ε₂.", "From 1.46 eV to 2.17 eV, ε₁ is negative for one polarisation and positive for another, and that is the widest of several such stretches. But to count as hyperbolic it has to be larger in size than ε₂ in both, and no such range is 0.05 eV wide. Within that stretch it comes nearest at 1.55 eV, where ε is −1.3 + 30i along a, −9.0 + 33i along b and 3.8 + 15i along c."]}, "run_times": {"this_property": ["r²SCAN single point with independent-particle optics (14 atoms, 120 k-points, 60-point k-mesh for the optics, 274 bands, k·p interpolation between the k-points): 64 s on 16 vCPUs (AMD EPYC)."]}}